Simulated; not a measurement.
{"formula": "LaRuIrP2", "space_group": "I-4m2", "property": "plasma frequency and Fermi velocity", "method": {"name": "r²SCAN", "program": "The DFT code and BoltzTraP2 26.3.1", "known_error": "In our tests on 28 metals, its plasma frequencies missed the measured ones by 13% in the median and were mostly too high, most of all in the magnets Fe and FeSn, at 1.7 and 2.6 times the measured."}, "notes": ["BoltzTraP2 interpolated the bands from 210 irreducible k-points. The sums over the Fermi surface are at 300 K, without spin–orbit coupling. The plasma frequency is Drude's, unscreened. All electrons are taken to have one mean free path λ, which isn't calculated. Correlations that make electrons heavier are left out."], "values": {"plasma_frequency_eV": 4.06, "rms_fermi_velocity_1e5_m_per_s": 5.73, "resistivity_times_mean_free_path_1e-16_ohm_m2": 17.8, "lowest_plasma_frequency_eV": 3.86, "highest_plasma_frequency_eV": 4.43, "resistivity_times_mean_free_path_along_best_axis_1e-16_ohm_m2": 13.9, "resistivity_times_mean_free_path_along_worst_axis_1e-16_ohm_m2": 20.6}, "structure": {"cell": {"a": 3.97, "c": 11.445}, "sites": [["La", "2a", 0, 0, 0], ["Ru", "2c", 0, 0.5, 0.25], ["Ir", "2d", 0, 0.5, 0.75], ["P", "4e", 0, 0, 0.3573]], "relaxed_in": "r²SCAN", "starting_structure": "a calculated one from the Alexandria database"}, "ground_state": {"method": "r²SCAN", "program": "dft", "energy_above_hull_meV_per_atom": 27, "magnetic_order": "none"}, "notes_on_the_results": {"notes": ["The plasma frequency is 3.86 eV in the ab plane and 4.43 along c, with a root mean square of 4.06. On their own k-mesh, these sums have 0.35 states per eV and atom at the Fermi level.", "The resistivity times λ is 20.6 × 10⁻¹⁶ Ω m² in the ab plane and 13.9 along c, with a harmonic mean of 17.8."]}, "run_times": {"this_property": ["r²SCAN single point with band energies, 3 runs (5 atoms, 512 k-points): from 11 s (bands at 87 k-points) to 39 s (bands at 320 k-points) on 4 vCPUs (Intel Xeon), summing to 78 s.", "BoltzTraP2, band interpolation and Boltzmann transport, 2 runs (5 atoms, 4 bands): 6 s (87 irreducible k-points) and 6 s (210 irreducible k-points) on 4 vCPUs (AMD EPYC).", "Together these used 6.0 vCPU-minutes."]}}